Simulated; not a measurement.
{"material": "amorphous Zr₄₀Cu₃₅Al₁₅Ni₁₀", "nominal_atomic_percent": {"Al": 15, "Cu": 35, "Ni": 10, "Zr": 40}, "how_its_cells_were_made": "The learned potential PET-MAD-S 1.6 cooled 6 melts of about 100 atoms (starting temperature 2000 to 2300 K) at 22 to 26 K/ps, with its pressure corrected to DFT's, to 45% of their starting temperature, and then to 300 K in a few ps. VASP, in r²SCAN at one k-point, without spin, then relaxed each glass's atoms and volume at 0 K. So fast a quench leaves more disorder than a real glass has, and the composition may really crystallise or unmix.", "cell": "Number 6 of 6. One cell's values scatter about the glass's.", "atoms_in_the_cell": {"Al": 15, "Cu": 35, "Ni": 10, "Zr": 40}, "structure": {"method": "A learned potential's quench, relaxed in r²SCAN by VASP.", "cubic_cell_side_angstrom": 11.848, "positions_angstrom": {"Al": [[6.68, 8.39, 7.94], [10.13, 1.72, 3.52], [6.85, 1.75, 2.19], [9.88, 7.8, 8.56], [4.24, 9.33, 1.05], [10.73, 2.35, 8.51], [4.22, 1.29, 5.33], [1.66, 3.31, 8.24], [0.9, 7.89, 9.45], [7.12, 3.67, 6.35], [2.63, 3.14, 2.53], [7.55, 5.06, 11.68], [0.91, 10.22, 5.56], [11.52, 11.29, 11.63], [9.28, 0.68, 0.96]], "Cu": [[10.93, 9.11, 10.51], [3.98, 6.72, 0.43], [4.88, 1.3, 0.18], [9.61, 2.77, 5.95], [6.51, 8.36, 4.05], [4.89, 6.7, 8.42], [2.44, 10.03, 3.09], [9.24, 3.58, 10.19], [2.31, 2.92, 5.63], [2.65, 8.29, 5.31], [0.51, 3.19, 3.87], [0.3, 1.73, 6.58], [10.19, 4.19, 3.79], [10.93, 7.79, 1.22], [8.46, 8.86, 10.13], [9.19, 5.92, 1.96], [10.67, 6.39, 4.67], [7.74, 6.51, 9.61], [5.41, 5.53, 10.57], [4.45, 1.43, 2.78], [5.55, 2.05, 7.36], [7.01, 5.98, 7.28], [8.95, 7.56, 6.29], [2.39, 4.8, 0.64], [3.14, 8.27, 10.58], [2.13, 6.97, 1.88], [8.14, 7.44, 0.37], [3.28, 10.72, 5.44], [5.06, 9.21, 5.78], [7.42, 2.26, 11.55], [3.96, 8.0, 3.24], [6.85, 10.45, 9.42], [6.75, 9.15, 1.75], [6.25, 0.99, 9.74], [0.31, 5.59, 8.69]], "Ni": [[10.44, 9.28, 5.16], [2.55, 2.51, 11.79], [3.82, 5.44, 2.65], [10.59, 1.77, 11.05], [7.21, 4.24, 2.11], [0.98, 6.56, 11.53], [9.03, 10.04, 7.95], [2.46, 6.45, 7.29], [1.54, 10.3, 10.02], [8.05, 3.08, 3.98]], "Zr": [[9.07, 8.24, 3.27], [4.97, 3.85, 0.77], [3.14, 8.9, 7.89], [2.64, 0.15, 1.06], [1.29, 9.11, 0.48], [0.06, 5.28, 1.97], [5.37, 11.24, 7.42], [6.15, 6.54, 2.12], [10.25, 6.24, 10.95], [1.14, 1.06, 10.0], [8.36, 11.13, 3.21], [9.5, 5.03, 7.77], [0.1, 7.63, 6.63], [0.0, 4.44, 6.22], [6.6, 11.28, 0.23], [10.33, 11.81, 5.74], [2.53, 0.5, 7.47], [3.96, 2.44, 9.68], [8.15, 1.12, 7.76], [3.97, 10.97, 10.25], [8.03, 5.61, 4.54], [6.81, 3.8, 9.19], [9.16, 11.76, 10.04], [7.11, 1.09, 5.11], [2.21, 5.55, 4.61], [11.6, 10.49, 8.23], [0.53, 8.12, 3.56], [5.21, 3.82, 4.03], [5.06, 6.68, 5.51], [4.11, 4.28, 7.06], [1.65, 0.74, 4.08], [11.33, 10.84, 2.75], [5.89, 8.2, 10.82], [0.33, 3.87, 10.86], [9.51, 3.45, 1.13], [9.25, 9.79, 0.62], [2.82, 5.59, 9.8], [7.72, 10.05, 5.83], [5.27, 10.81, 3.5], [0.2, 1.88, 1.37]]}}, "density": {"method": "The volume that VASP's r²SCAN gave after the learned potential's quench.", "known_error": "Against 31 measured amorphous metals it was 3% high on average, and its root-mean-square error in a change was 9%.", "g_per_cm3": 6.85}, "resistivity": {"method": "Calculated by the Kubo–Greenwood formula, in r²SCAN without spin, by our plane-wave PAW DFT code, at 500 eV on a shifted 3×3×3 mesh. The formula's delta function is broadened to a half-width of 0.1 eV at 1/e of its height. The conductivity is averaged over the axes. The structure is VASP's relaxed one, with no thermal motion, so the temperature enters only by the Fermi function. Spin–orbit coupling, localisation beyond the cell, and a real sample's impurities, voids and surfaces are left out.", "known_error": "It narrowly missed our bar on 93 measured amorphous metals with under 40% of Mn, Fe and Co. It was about 10% low on average, and the root-mean-square error of the logarithm was 26% (32% among films), against 53% for one constant. By a split made afterwards, the 71 that are based on transition metals give 21% against 28%, with 83% of clearly different pairs in the right order, where our bar is 85%. All ten that measure over 300 µΩ cm came out at 0.4 to 0.7 of that. Only one of the 93 held nitrogen, and none was a boride or phosphide of an early transition metal.", "at_300_k_microohm_cm": 185.0, "at_other_broadenings_microohm_cm": {"0.05 eV": 191.0, "0.2 eV": 183.0, "0.4 eV": 173.0}, "notes_on_the_results": {"cautions": ["Among the checked alloys that were calculated at 100 to 200 µΩ cm, one constant did as well as this method (22%), so a small difference from another such alloy may not be real."]}}, "density_of_states": {"method": "Our sums over the same levels, in r²SCAN without spin, by our plane-wave PAW DFT code, each broadened by exp(−x²/s²) with s = 0.15 eV, and counting both spins.", "known_error": "It wasn't checked against measurements. A measured Sommerfeld coefficient is larger than the bare one, by the electrons' coupling to vibrations and spins.", "at_the_fermi_level_per_ev_and_atom": 0.66}, "run_times": ["r²SCAN ground state and Kubo–Greenwood sums in our DFT code (100 atoms): 311 s on 16 vCPUs (AMD EPYC)."]}